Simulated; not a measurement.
{"formula": "OsSb2", "space_group": "Pnnm", "property": "relaxed structure and ground state", "method": {"name": "r²SCAN+rVV10", "program": "dft", "spin_orbit_shift_from": {"band gap": "r²SCAN+rVV10+SOC", "formation energy": "r²SCAN+rVV10+SOC"}, "in_general": "The crystal is relaxed with density functional theory in a plane-wave PAW code, using r²SCAN+rVV10, with spin. That is r²SCAN, a meta-GGA functional, with the nonlocal rVV10 term for dispersion forces. DFT starts from a learned potential's guess (PET-MAD or PET-OMat) where that lies near the starting structure, and from the starting structure too where the guess goes far. A few collinear magnetic orders are tried wherever a moment survives, and the relaxation keeps the starting symmetry unless such an order lowers it. All this is at 0 K, for perfectly ordered crystals, without zero-point energy, spin–orbit coupling or a Hubbard U."}, "structure": {"cell": {"a": 5.953, "b": 6.703, "c": 3.225}, "sites": [["Os", "2a", 0, 0, 0], ["Sb", "4g", 0.1814, 0.3588, 0]], "relaxed_in": "r²SCAN+rVV10", "starting_structure": "a measured one from the Crystallography Open Database", "before_relaxation": {"space_group": "Pnnm", "cell": {"a": 5.938, "b": 6.696, "c": 3.204}, "sites": [["Os", "2a", 0, 0, 0], ["Sb", "4g", 0.1804, 0.3589, 0]]}}, "values": {"volume_Å3_per_atom": 21.45, "density_g_per_cm3": 11.19, "formation_energy_eV_per_atom": -0.064, "cohesive_energy_eV_per_atom": 4.79, "band_gap_eV": 0.5, "least_direct_gap_eV": 0.96, "formation_energy_with_spin_orbit_eV_per_atom": -0.05, "band_gap_with_spin_orbit_eV": 0.59, "magnetic_order": "none"}, "measured": ["Measured at 298 K: a = 5.938 Å, b = 6.696 Å and c = 3.204 Å (Bugaris et al., Inorganic Chemistry, 2014; COD 4340967). The relaxed volume is 1.0% larger. In the measured cell, the relaxed fractional coordinates put every atom within 0.01 Å of its measured place."], "notes_on_the_results": {"notes": ["Relaxed OsSb₂: space group Pnnm, 6 atoms in the primitive cell, 21.45 Å³ per atom, 11.19 g/cm³", "Neighbours: Os has 6 Sb (2 at 2.64 and 4 at 2.66 Å) and 2 Os at 3.23 Å. Sb has 3 Os (1 at 2.64 and 2 at 2.66 Å) and 3 Sb (1 at 2.87 and 2 at 3.23 Å).", "Formation energy: −0.064 eV per atom, from hcp Os (space group P6_3/mmc) and rhombohedral Sb (space group R-3m).", "Magnetism: no moments survive from a start with parallel spins.", "Band gap (r²SCAN+rVV10): 0.50 eV, indirect, from the zone-boundary point k = (0.5, 0.5, 0.5) to a point near k = (0, 0, 0.25). The least direct gap is 0.96 eV, at a point near k = (0, 0.23, 0.25). Here k is in the reciprocal axes of the conventional cell.", "Band gap in r²SCAN+rVV10, with spin–orbit coupling: 0.59 eV, against 0.50 eV without it. With it the least direct gap is 0.92 eV.", "In r²SCAN+rVV10 the coupling raises the formation energy by 0.014 eV per atom, to −0.050."]}, "run_times": {"this_calculation": ["r²SCAN+rVV10 single point, 4 runs (6 atoms): from 5 s (90 k-points) to 13 s (384 k-points) on 4 vCPUs (Intel Xeon), summing to 38 s.", "r²SCAN+rVV10 relaxation (6 atoms, 144 k-points, 8 steps): 16 s on 4 vCPUs (Intel Xeon).", "r²SCAN+rVV10 single point with band energies, 3 runs (6 atoms, 168 k-points): from 8 s (bands at 21 k-points) to 13 s (bands at 167 k-points) on 4 vCPUs (Intel Xeon), summing to 30 s.", "r²SCAN+rVV10+SOC single point with band energies (6 atoms, 90 k-points, bands at 16 k-points): 6 s on 16 vCPUs (AMD EPYC).", "Together these used 7.2 vCPU-minutes."]}}